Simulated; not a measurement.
{"formula": "GdTa3O9", "space_group": "C2/m", "property": "vacancy", "of": {"defect": "Gd vacancy", "charge": 0}, "method": {"name": "r²SCAN supercell, relaxed in a fixed cell", "program": "dft", "known_error": "In 25 pure metals the vacancy's energy was 0.3 eV from the measured one on average and up to 1.1 eV off, and five vacancies other than O's in compounds with a gap were 0.2 to 1.1 eV too low; no alloy or metallic compound was checked, and of magnetic compounds only two oxides, whose O vacancies were 0.3 and 0.9 eV too high."}, "notes": ["Only the neutral defect was calculated, though in a crystal with a gap a charged one may cost less.", "The values leave out spin–orbit coupling.", "The remaining notes are on the crystal's structure and ground state.", "The gap in r²SCAN is typically 20 to 30% too narrow, by our tests.", "r²SCAN can choose the wrong magnetic order, or give one to a crystal that really has none."], "caution": "The crystal's structure or ground state is in some doubt; see the notes after the results.", "structure": {"cell": {"a": 12.458, "b": 7.551, "c": 6.496, "beta": 94.52}, "sites": [["Gd", "4i", 0.2324, 0, 0.5532], ["Ta", "4e", 0.25, 0.25, 0], ["Ta", "8j", 0.034, 0.2478, 0.2634], ["O", "4i", 0.0417, 0, 0.211], ["O", "4i", 0.2274, 0, 0.9182], ["O", "4i", 0.4265, 0, 0.689], ["O", "8j", 0.0901, 0.214, 0.5697], ["O", "8j", 0.0917, 0.2895, 0.953], ["O", "8j", 0.2086, 0.2129, 0.2823]], "relaxed_in": "r²SCAN", "starting_structure": "a calculated one from the Alexandria database"}, "values": {"formation_energy_with_its_atom_put_in_its_element_eV": null, "element_as": null, "change_of_net_moment_muB": null}, "ground_state": {"method": "r²SCAN", "program": "dft", "energy_above_hull_meV_per_atom": 14, "magnetic_order": "antiferromagnetic"}, "notes_on_the_results": {"notes": ["Its energy isn't settled. It changes the moments of atoms over 5.0 Å away by up to 0.5 μB, so the supercell has left the crystal's magnetic state. In a supercell of 104 atoms that repeats every 10.0 Å, the calculation gave 12.94 eV for the vacancy, against ferromagnetic hcp Gd (space group P6_3/mmc). The cell's net moment changed by 6.00 μB. A lone vacancy's energy in this crystal may be very different, so nothing here counts as a value. A learned potential (PET-OMat) gave DFT its first guess. Eight further starting structures for DFT had a new bond between two of the vacancy's anions, or one anion moved into the empty site. Those gave no clearly lower form.", "The remaining notes are on the crystal's structure and ground state.", "The crystal lies 14 meV per atom above another structure of this formula, one from the Materials Project in space group P2_1/m."]}, "run_times": {"this_property": ["The learned potential PET-OMat, relaxations of a supercell with a vacancy (103 atoms, 1 defect position): 2.2 min on 16 vCPUs (AMD EPYC).", "r²SCAN relaxation in a fixed cell, 12 runs (9 k-points, spin-polarised): from 2.9 min (104 atoms, 7 steps) to 16 min (103 atoms, 34 steps) on 16 vCPUs (Intel Xeon), summing to 95 min.", "r²SCAN single point, 7 runs (spin-polarised): from 19 s (26 atoms, 36 k-points) to 3.9 min (103 atoms, 18 k-points) on 16 vCPUs, summing to 13 min.", "Together these used 29 vCPU-hours.", "Its runs, timed or not, include those on the perfect crystal, but not any shared ones behind its element's energy."]}}